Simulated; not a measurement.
{"formula": "CsGdTeS", "space_group": "P-6m2", "property": "effective masses", "method": {"name": "r²SCAN+rVV10 without spin–orbit coupling or phonons, as the bare bands' conductivity masses, averaged over each edge's carriers at 300 K", "program": "The DFT code and BoltzTraP2 26.3.1", "known_error": "We have no test on magnets, whose masses depend strongly on the functional."}, "notes": ["A carrier's mass is the harmonic mean over directions.", "The distance to the next band is the least at one k-point, among the states within 0.1 eV of the edge.", "The masses are averaged over magnetic domains.", "Spin–orbit coupling on its heavy atoms can change the masses markedly.", "Spin–orbit coupling splits a degenerate valence top, and can make the holes' density-of-states mass lighter.", "The moments are held in their order, which a real crystal may have lost at 300 K. Another order, even of nearly the same energy, can halve or double a heavy mass.", "Values are capped at 50 mₑ. A heavier mass is only rough, and the interpolation's noise can make it far too light.", "The remaining notes are on the crystal's structure and ground state.", "The gap in r²SCAN+rVV10 is typically 20 to 30% too narrow, by our tests.", "With spin–orbit coupling a gap in r²SCAN+rVV10 is usually too narrow, so it needn't be nearer the real one than the gap without.", "r²SCAN+rVV10 can choose the wrong magnetic order, or give one to a crystal that really has none."], "structure": {"cell": {"a": 4.297, "c": 16.958}, "sites": [["Cs", "1a", 0, 0, 0], ["Cs", "1d", "1/3", "2/3", 0.5], ["Gd", "2i", "2/3", "1/3", 0.2281], ["Te", "2g", 0, 0, 0.3366], ["S", "2h", "1/3", "2/3", 0.1472]], "relaxed_in": "r²SCAN+rVV10", "starting_structure": "a calculated one from the Open Quantum Materials Database"}, "values": {"electron_mass_mₑ": 0.6, "electron_masses_by_direction_mₑ": {"in the ab plane": 0.53, "along c": 0.85}, "electron_density_of_states_mass_mₑ": 1.1, "effective_density_of_conduction_states_at_300_K_per_cm3": 2.8e+19, "distance_to_the_next_conduction_band_of_its_spin_eV": 0.0, "hole_mass_mₑ": 0.91, "hole_masses_by_direction_mₑ": {"in the ab plane": 0.61, "along c": "over 50"}, "hole_density_of_states_mass_mₑ": 3.1, "effective_density_of_valence_states_at_300_K_per_cm3": 1.4e+20, "distance_to_the_next_valence_band_of_its_spin_eV": 0.0}, "ground_state": {"method": "r²SCAN+rVV10", "program": "dft", "energy_above_hull_meV_per_atom": 33, "magnetic_order": "antiferromagnetic"}, "notes_on_the_results": {"notes": ["Holes: 0.61 mₑ in the ab plane and 1300 along c, with a harmonic mean of 0.91. Their density-of-states mass, with all bands and valleys, is 3.13 mₑ. Four bands of one spin meet at the edge, to within 5 meV.", "The magnetic cell is twice as large as the crystal's primitive cell. That folds the bands, so the next band can be the same one, brought from another wavevector."]}, "run_times": {"this_property": ["r²SCAN+rVV10 single point with band energies, 7 runs (16 atoms, 200 k-points, spin-polarised): from 51 s (bands at 1 k-point) to 5.2 min (bands at 320 k-points) on 16 vCPUs (Intel Xeon), summing to 19 min.", "BoltzTraP2, band interpolation and Boltzmann transport (16 atoms, 16 bands, 567 irreducible k-points): 11 s on 4 vCPUs (AMD EPYC).", "Together these used 5.2 vCPU-hours."]}}